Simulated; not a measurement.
{"formula": "Ba4Sn9Bi3", "space_group": "P6_3/mmc", "property": "orbital make-up of the electronic states", "method": {"name": "r²SCAN, with Löwdin's projections of the states", "program": "our DFT code", "known_error": "In our tests on 61 crystals, our DFT code and VASP agreed within 0.05 eV on a centre and 1 point on a share nine times in ten, but another choice of orbitals often changes a share by 10 to 60% of itself, and typically moves a centre by 0.1 eV, or by 0.3 for an early metal's d and 0.7 for a metal's p."}, "notes": ["Our DFT code projects the states on free atoms' orbitals, made orthogonal by Löwdin's method, and our own script averages over energy, so counts and shares are approximate.", "A shell's centre is the mean energy of the middle 80% of its filled states, over all its element's atoms, and its marks are the means around their 10% and 90% points. Its count includes its share of the bonds, so a formally empty shell has one too.", "Energies are from the Fermi level, and states are counted down to −17 eV. A shell may have gaps between its marks, so its centre is a mean and needn't be a level. Weight in a distant band can pull a mark far out, and the centre too.", "Densities of states are of both spins, and are converged to about 5%, except beside narrow peaks and in dips. Those at the Fermi level are averaged over about 0.1 eV, so beside a steep edge they take in its tail.", "The rest of the states lies in shells that aren't named, such as most elements' outer s, or in no orbital, as between the atoms. Most metals' empty p shells aren't projected on, so their neighbours' counts and shares take in part of that weight.", "The empty d shell of Ba is projected on for the shares, and not for the counts.", "The d shell of Ba is wide enough to take in part of the neighbours' states, so its weight at the Fermi level can be too high.", "These states are calculated without spin–orbit coupling, which would split Ba 5p, Bi 6p and Sn 5p.", "The remaining notes are on the crystal's structure and ground state.", "r²SCAN puts grey tin, the reference for Sn, about 0.1 eV per atom too far below white tin, the metal (against the real difference in Mehl et al., arXiv:2010.07168). So a metal's formation energy can be about 0.1 eV too high for each Sn atom, as our fit to measured intermetallics also finds, with a wide scatter. That changes its energy above the hull only where elemental Sn is a competing phase."], "values": {"filled_shells": {"Ba 5p": {"electrons_per_atom": 6.0, "centre_eV": -14.08, "lower_mark_eV": -14.2, "upper_mark_eV": -13.7}, "Sn 5s": {"electrons_per_atom": 1.7, "centre_eV": -6.86, "lower_mark_eV": -9.9, "upper_mark_eV": -3.0}, "Sn 5p": {"electrons_per_atom": 2.8, "centre_eV": -2.65, "lower_mark_eV": null, "upper_mark_eV": -0.6}, "Bi 6s": {"electrons_per_atom": 1.9, "centre_eV": -10.78, "lower_mark_eV": -11.9, "upper_mark_eV": -6.4}, "Bi 6p": {"electrons_per_atom": 3.5, "centre_eV": -2.36, "lower_mark_eV": -5.6, "upper_mark_eV": -0.6}}, "states_at_the_fermi_level_per_eV_per_atom": 0.44, "mean_states_per_eV_per_atom_in_ranges_from_the_fermi_level": {"−1.5 to 0 eV": 0.47, "−0.3 to 0 eV": 0.41, "0 to 0.3 eV": 0.45, "0 to 1.5 eV": 0.47}, "shares_at_the_fermi_level_percent": {"Sn 5p": 52, "Bi 6p": 20, "Ba 5d": 17, "Sn 5s": 6, "Bi 6s": 2, "the rest": 4}, "states_at_the_fermi_level_per_eV_per_atom_of_its_element": {"Ba 5d": 0.31, "Sn 5s": 0.048, "Sn 5p": 0.4, "Bi 6s": 0.038, "Bi 6p": 0.47}}, "structure": {"cell": {"a": 7.393, "c": 22.344}, "sites": [["Ba", "2a", 0, 0, 0], ["Ba", "2b", 0, 0, 0.25], ["Ba", "4f", "1/3", "2/3", 0.1352], ["Sn", "6h", 0.5312, 0.0624, 0.25], ["Sn", "12k", 0.197, 0.394, 0.6246], ["Bi", "6g", 0.5, 0, 0]], "relaxed_in": "r²SCAN", "starting_structure": "a calculated one from the Materials Project"}, "ground_state": {"method": "r²SCAN", "program": "our DFT code", "energy_above_hull_meV_per_atom": 39, "magnetic_order": "none"}, "notes_on_the_results": {"notes": ["Part of Sn 5p lies far down, among the s bands, which pull its lower mark down to −8.0 eV, so that isn't given as a value.", "Within 1.5 eV of the Fermi level the density of states, per eV and atom and averaged over about 0.1 eV, is highest (0.67) at the upper end of that range. Within 1.5 eV of the Fermi level it is lowest (0.33) at +0.50 eV."]}, "run_times": {"this_property": ["Our DFT code, r²SCAN single point with density of states, 2 runs (32 atoms, 108 k-points, 300-point k-mesh for the density of states): 3.0 to 4.3 min each on 16 vCPUs (Intel Xeon).", "Of these, the runs added for the analysis of the shells (methods run: r²SCAN) used 48 vCPU-minutes.", "Of these, the runs added for the analysis of the Fermi level (methods run: r²SCAN) used 69 vCPU-minutes.", "A calculation may also rest on runs that weren't added for it."]}}